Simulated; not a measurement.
{"formula": "Nb5Mo4Ni", "space_group": "P4/mmm", "property": "a calculation that gave no result", "of": {"calculation": "a calculation of field gradients", "settings": {"element": "Nb", "spin_orbit": false}}, "method": {"name": "a calculation of field gradients, for the crystal as relaxed in r²SCAN", "program": "dft"}, "notes": ["The remaining notes are on the crystal's structure and ground state.", "r²SCAN can give a metal moments that are too large, or that the real one lacks, and can choose the wrong order."], "structure": {"cell": {"a": 3.221, "c": 15.699}, "sites": [["Nb", "1a", 0, 0, 0], ["Nb", "2g", 0, 0, 0.2053], ["Nb", "2g", 0, 0, 0.4057], ["Mo", "2h", 0.5, 0.5, 0.1022], ["Mo", "2h", 0.5, 0.5, 0.3082], ["Ni", "1d", 0.5, 0.5, 0.5]], "relaxed_in": "r²SCAN", "starting_structure": "a calculated one from the Alexandria database"}, "ground_state": {"method": "r²SCAN", "program": "dft", "energy_above_hull_meV_per_atom": 48, "magnetic_order": "antiferromagnetic"}, "notes_on_the_results": {"notes": ["The electrons settled in another state when they were calculated again."]}, "run_times": {"this_calculation": ["r²SCAN single point with electric field gradients (20 atoms, 675 k-points, spin-polarised): 53 s on 16 vCPUs (AMD EPYC)."]}}